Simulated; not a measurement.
{"formula": "Mg2ZnNiO4", "space_group": "P2/m", "property": "band gap and magnetic moments under pressure", "method": {"name": "r²SCAN+U (U = 2.4 eV on Ni), from cells of slightly less and more volume with the shape and atoms relaxed, at 0 K", "program": "dft", "known_error": "In our tests of r²SCAN on nine mostly stiff crystals without moments, the gap's dE/d ln V was on average 1.0 eV from the measured one and its dE/dP 7 meV per GPa, though a soft crystal's error per GPa can be many times that, and those tests say nothing of a magnet's slopes."}, "notes": ["The remaining notes are on the crystal's structure and ground state.", "In our tests on oxides of divalent Mn or Ni, the gap in r²SCAN with a U was mostly too narrow, by up to 1.8 eV.", "r²SCAN+U can choose the wrong magnetic order, or give one to a crystal that really has none."], "structure": {"cell": {"a": 5.14, "b": 2.988, "c": 5.175, "beta": 109.62}, "sites": [["Mg", "1a", 0, 0, 0], ["Mg", "1f", 0, 0.5, 0.5], ["Zn", "1e", 0.5, 0.5, 0], ["Ni", "1g", 0.5, 0, 0.5], ["O", "2m", 0.2444, 0, 0.7465], ["O", "2n", 0.2458, 0.5, 0.2504]], "relaxed_in": "r²SCAN+U (U = 2.4 eV on Ni)", "starting_structure": "a calculated one from the Alexandria database"}, "values": {"gap_slope_with_pressure_meV_per_GPa": 36.6, "gap_slope_with_log_volume_eV": -6.73, "least_direct_gap_slope_with_log_volume_eV": -7.0, "log_moment_slope_with_log_volume": -0.01, "hydrostatic_bulk_modulus_GPa": 184}, "ground_state": {"method": "r²SCAN+U", "program": "dft", "energy_above_hull_meV_per_atom": 35, "band_gap_eV": 3.68, "magnetic_order": "antiferromagnetic"}, "notes_on_the_results": {"notes": ["With 2% less and more volume (steps of 0.02 in ln V), and the shape and atoms relaxed, in the same magnetic order, the pressure changes by +3.83 and −3.52 GPa, which is a bulk modulus of 184 GPa. Each 1% of volume changes a by 0.34%, b by 0.33% and c by 0.33%, and the angles too.", "The r²SCAN+U gap changes by +136 meV when squeezed and by −134 meV when stretched, so dE/d ln V is −6.73 eV and dE/dP is 36.6 meV per GPa.", "The least direct gap changes by +141 meV when squeezed and by −139 meV when stretched, so its dE/d ln V is −7.00 eV and its dE/dP is 38.1 meV per GPa.", "The integral of the spin density's size, which is 0.26 μB per atom, changes by +0.01% when squeezed and by −0.01% when stretched, so d ln m/d ln V is −0.01."]}, "run_times": {"this_property": ["r²SCAN+U relaxation in a fixed cell, 7 runs (16 atoms, 270 k-points, spin-polarised): from 13 s (2 steps) to 20 s (3 steps) on 16 vCPUs (AMD EPYC), summing to 1.9 min.", "r²SCAN+U single point with band energies, 3 runs (16 atoms, 270 k-points, spin-polarised): from 14 s (bands at 61 k-points) to 19 s (bands at 73 k-points) on 16 vCPUs (AMD EPYC), summing to 47 s.", "Together these used 44 vCPU-minutes."]}}